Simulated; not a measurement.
{"material": "amorphous SiO₂/largely crystalline HfO₂ with an oxide layer of 50% Ta and 50% Y", "family": "dipole layers between amorphous silica and largely crystalline hafnia", "design": {"dopant": "Y", "codopant": "Ta", "share": 50}, "added_cations_1e14_per_cm2": {"Ta": 3.63, "Y": 3.63}, "method": "Learned potentials made this structure. NEP89 quenched the two films, and PET-MAD relaxed them, and then, with every mass set to 25 u, melted the middle of the stack at 5000 K, held it at 3200 K for 4.5 ps, cooled it to 1400 K in 9 ps and then to 100 K, and relaxed it. r²SCAN at 500 eV (PAW, Γ point, dipole correction) then relaxed it for up to 12 steps, towards 0.12 eV/Å. Atoms tagged 0 stayed where the potentials put them, and those tagged 2 moved as one body. The undoped stacks' and crystalline oxides' values were calculated beforehand in the DFT code, with the same PAW files. A threshold shift is the vacuum step of a blank, which is the same stack with a layer of HfO₂, less this stack's.", "check_against_measurements": "This method missed its check: for six elements, differences between mean shifts were 0.32 V off, where 0.25 was allowed and predicting no change gives 0.44. That supports a large change's direction, and not its size. The other quantities are unchecked. Measured with Y alone, in other stacks: −0.14 V for 0.1 nm of its oxide, and −0.22 V for 0.7 nm (Zheng et al., IEEE Transactions on Electron Devices, 2022).", "limits": "There is no silicon channel, gate metal or fixed charge, and the layer was put at the interface by hand. The potentials have no explicit long-range electrostatics. PET-MAD's energies favour large dipoles more than r²SCAN's do, so it probably exaggerates differences between layers. The slab's free faces can set its gap. The melt's height is fixed by an assumed volume for each oxide, which the added thickness mostly repeats.", "note": "This is one small glass. Its step scatters from glass to glass by 0.6 to 1.2 V, depending on the layer, so only the mean of many is a prediction. A state's shares are as the DFT code divides it among the atoms, and another division would give other shares.", "zero_of_the_shifts": "The blank only adds HfO₂ to HfO₂, which should shift nothing, yet its vacuum step lies 0.26 ± 0.05 V from that of the stack with no layer, for an unknown cause. So the zero of these shifts is unsure by about that much, and those from the blank were mostly more negative than the measured ones. This layer's mean shift is negative from the blank and positive from the stack with no layer, so the calculation doesn't show which way it moves a threshold.", "threshold_shift_of_all_cells_V": {"mean": -0.255, "standard_error": 0.076, "cells": 125, "mean_from_the_stack_with_no_layer": 0.014}, "r2SCAN": {"vacuum_step_hafnia_less_silica_eV": -1.783, "slab_gap_eV": 4.178, "highest_filled_state_shares": {"Si": 0.03, "O": 0.96, "Hf": 0.0, "Y": 0.0, "Ta": 0.01}, "lowest_empty_state_shares": {"Si": 0.0, "O": 0.4, "Hf": 0.55, "Y": 0.01, "Ta": 0.05}, "threshold_shift_V": 0.931, "largest_force_left_eV_per_angstrom": 0.079, "dopants": {"Ta": {"effective_coordination_number": 4.76, "oxygen_bond_angstrom": 1.932, "share_of_its_oxygens_on_Si": 0.16, "share_of_its_oxygens_on_Hf": 0.53}, "Y": {"effective_coordination_number": 5.96, "oxygen_bond_angstrom": 2.308, "share_of_its_oxygens_on_Si": 0.13, "share_of_its_oxygens_on_Hf": 0.65}}, "Si_O_Si_bridges": 46, "oxygens_on_one_Si": 4, "O_O_bonds": 0}, "structure_from_the_learned_potentials": {"cell_angstrom": [10.5, 10.5, 30.0], "elements": "Si O Si O O O O O O Si O O O O Si Si O Si O Si O O O O Si O Si Si O O Si O O Si Si Si O O O Si O Si O O O Si Si Si Si O O O O O O O O O O O Si Si O O Si O O Si O O O O O O O Hf Hf O O Hf O O O Hf O O Hf O Hf O O Hf O Hf O O Hf Hf O O Hf O O Hf O O O O Hf Hf Hf O O O O O Hf O Hf O O O O O O O O Hf Hf O O O Hf Hf Hf O O O O O O Hf Hf O O O O Y O Y Y O O O O O Ta Ta O O O Y Ta Ta O O O O", "tags": "000101000011010100011110011110011111011001010010000110010001110111100011112121111121212121212111112212112121222211122122222112111221221212221222111111111111111111111111", "positions_angstrom": [[9.522, 5.212, 6.702], [1.116, 10.161, 7.912], [8.882, 2.516, 6.695], [1.573, 9.942, 11.96], [2.77, 6.05, 5.869], [8.056, 2.86, 12.816], [8.828, 3.955, 5.918], [6.67, 3.954, 9.268], [2.35, 8.626, 5.987], [1.227, 9.735, 6.323], [2.908, 9.07, 17.842], [9.16, 5.651, 13.105], [7.623, 1.512, 6.428], [4.67, 8.301, 10.329], [9.323, 7.994, 6.642], [3.331, 4.438, 9.454], [2.025, 3.406, 5.607], [4.542, 7.228, 9.152], [2.175, 1.933, 7.658], [2.761, 0.406, 11.402], [8.726, 1.438, 10.691], [0.781, 1.85, 9.789], [2.494, 1.949, 11.807], [5.944, 7.46, 8.334], [6.15, 8.318, 6.954], [4.157, 10.323, 11.946], [9.485, 6.994, 12.337], [10.233, 8.033, 9.726], [2.82, 0.312, 9.77], [8.635, 5.38, 8.069], [1.447, 2.0, 6.2], [0.485, 7.578, 12.719], [6.02, 2.398, 11.285], [7.303, 9.221, 12.572], [9.053, 2.806, 11.5], [1.362, 2.798, 11.006], [1.71, 0.561, 5.48], [4.212, 3.111, 9.656], [5.816, 8.526, 12.737], [3.375, 7.465, 6.438], [9.518, 6.581, 5.859], [6.354, 2.709, 12.85], [7.717, 8.217, 6.534], [4.196, 5.771, 9.816], [3.365, 7.484, 8.063], [2.111, 4.739, 6.583], [1.612, 8.307, 11.831], [8.258, 4.146, 9.045], [6.875, 0.624, 7.594], [3.033, 4.495, 7.879], [9.944, 7.774, 8.148], [7.346, 9.795, 11.031], [0.088, 2.964, 11.984], [5.924, 9.937, 7.046], [8.842, 2.826, 8.293], [9.788, 9.554, 10.111], [4.935, 7.755, 5.982], [0.576, 4.932, 7.082], [10.242, 9.147, 5.953], [1.289, 7.936, 10.251], [8.464, 10.467, 10.058], [5.751, 2.697, 9.705], [5.98, 1.523, 8.586], [9.424, 6.984, 10.679], [4.469, 8.726, 11.87], [8.858, 4.099, 10.534], [6.989, 9.001, 15.666], [1.67, 0.915, 8.81], [10.326, 1.927, 6.323], [8.086, 10.448, 8.439], [2.011, 4.174, 10.397], [3.122, 7.912, 12.327], [7.163, 2.554, 15.669], [5.198, 0.509, 16.448], [1.453, 4.734, 24.516], [4.808, 9.795, 18.141], [8.458, 6.18, 22.986], [8.486, 1.196, 20.864], [4.969, 3.732, 20.636], [10.288, 7.977, 20.356], [7.625, 10.369, 13.669], [6.722, 1.03, 18.931], [6.701, 2.344, 22.51], [10.138, 2.545, 20.336], [1.446, 2.291, 24.453], [3.235, 6.406, 18.959], [3.202, 3.587, 24.092], [1.475, 3.693, 20.788], [6.703, 3.594, 24.096], [8.157, 3.591, 19.759], [4.956, 9.985, 24.512], [3.228, 2.371, 20.404], [10.2, 7.586, 22.495], [3.221, 7.837, 20.444], [8.456, 6.408, 20.69], [3.551, 1.004, 18.745], [8.397, 10.313, 19.092], [7.728, 2.452, 17.585], [6.706, 10.314, 22.699], [8.459, 9.992, 24.51], [6.512, 2.395, 20.42], [3.206, 5.058, 22.7], [8.386, 8.947, 20.618], [6.725, 7.691, 20.297], [10.203, 10.313, 22.689], [5.021, 6.445, 20.83], [3.201, 2.337, 22.504], [1.545, 6.48, 20.933], [4.956, 0.928, 22.99], [10.206, 8.84, 24.078], [1.454, 0.925, 22.978], [10.195, 2.34, 22.499], [8.579, 6.883, 17.285], [10.387, 3.638, 15.067], [8.844, 4.122, 17.05], [8.454, 2.298, 24.462], [4.956, 6.176, 22.989], [1.347, 1.231, 20.569], [3.208, 8.839, 24.082], [6.716, 7.592, 22.504], [3.21, 7.585, 22.5], [3.208, 10.31, 22.692], [4.95, 4.737, 24.52], [3.175, 3.762, 18.858], [4.897, 1.213, 20.957], [1.456, 7.544, 24.448], [9.658, 1.502, 18.606], [1.58, 5.122, 19.395], [8.745, 5.471, 18.767], [8.466, 7.548, 24.461], [6.705, 5.064, 22.707], [6.94, 8.871, 18.463], [8.454, 0.932, 22.984], [1.455, 6.171, 22.982], [4.947, 5.042, 19.082], [4.949, 2.294, 24.466], [10.117, 9.294, 18.754], [4.961, 7.544, 24.459], [8.455, 4.742, 24.517], [10.205, 5.058, 22.696], [6.665, 6.177, 18.788], [6.711, 8.842, 24.088], [10.202, 3.588, 24.088], [1.457, 9.985, 24.503], [3.934, 3.41, 15.106], [3.746, 6.32, 14.732], [5.022, 7.914, 17.155], [8.347, 4.449, 14.619], [5.816, 1.559, 13.822], [1.407, 0.074, 18.608], [3.918, 2.542, 17.051], [6.034, 4.198, 13.497], [1.52, 5.158, 17.063], [6.671, 5.957, 15.533], [5.951, 3.32, 18.264], [10.494, 6.497, 19.013], [6.79, 0.565, 15.274], [6.901, 7.521, 16.718], [1.602, 8.986, 20.363], [8.403, 8.097, 12.807], [10.475, 3.982, 18.827], [3.109, 6.946, 16.761], [4.911, 4.963, 15.029], [0.442, 3.643, 16.784], [4.536, 5.14, 16.978], [1.576, 2.16, 17.046], [8.054, 0.57, 16.791], [4.891, 8.921, 20.037]]}, "structure_after_r2SCAN": {"cell_angstrom": [10.5, 10.5, 30.0], "elements": "Si O Si O O O O O O Si O O O O Si Si O Si O Si O O O O Si O Si Si O O Si O O Si Si Si O O O Si O Si O O O Si Si Si Si O O O O O O O O O O O Si Si O O Si O O Si O O O O O O O Hf Hf O O Hf O O O Hf O O Hf O Hf O O Hf O Hf O O Hf Hf O O Hf O O Hf O O O O Hf Hf Hf O O O O O Hf O Hf O O O O O O O O Hf Hf O O O Hf Hf Hf O O O O O O Hf Hf O O O O Y O Y Y O O O O O Ta Ta O O O Y Ta Ta O O O O", "tags": "000101000011010100011110011110011111011001010010000110010001110111100011112121111121212121212111112212112121222211122122222112111221221212221222111111111111111111111111", "positions_angstrom": [[9.522, 5.212, 6.702], [1.116, 10.161, 7.912], [8.882, 2.516, 6.695], [1.582, 9.957, 11.953], [2.77, 6.05, 5.869], [8.09, 2.761, 12.76], [8.828, 3.955, 5.918], [6.67, 3.954, 9.268], [2.35, 8.626, 5.987], [1.227, 9.735, 6.323], [2.957, 8.943, 17.584], [9.298, 5.566, 13.049], [7.623, 1.512, 6.428], [4.664, 8.321, 10.309], [9.323, 7.994, 6.642], [3.334, 4.448, 9.452], [2.025, 3.406, 5.607], [4.542, 7.228, 9.152], [2.175, 1.933, 7.658], [2.775, 0.419, 11.393], [8.759, 1.382, 10.664], [0.795, 1.859, 9.787], [2.517, 1.959, 11.803], [5.944, 7.46, 8.334], [6.15, 8.318, 6.954], [4.165, 10.331, 11.941], [9.541, 6.927, 12.286], [10.275, 8.014, 9.71], [2.83, 0.321, 9.764], [8.635, 5.38, 8.069], [1.447, 2.0, 6.2], [0.493, 7.609, 12.701], [6.052, 2.294, 11.213], [7.336, 9.125, 12.473], [9.092, 2.748, 11.454], [1.385, 2.805, 11.0], [1.71, 0.561, 5.48], [4.216, 3.126, 9.662], [5.821, 8.526, 12.71], [3.375, 7.465, 6.438], [9.518, 6.581, 5.859], [6.399, 2.596, 12.758], [7.717, 8.217, 6.534], [4.2, 5.778, 9.823], [3.365, 7.484, 8.063], [2.111, 4.739, 6.583], [1.627, 8.326, 11.807], [8.258, 4.146, 9.045], [6.875, 0.624, 7.594], [3.033, 4.495, 7.879], [9.944, 7.774, 8.148], [7.356, 9.701, 10.945], [0.108, 2.932, 11.975], [5.924, 9.937, 7.046], [8.842, 2.826, 8.293], [9.82, 9.524, 10.113], [4.935, 7.755, 5.982], [0.576, 4.932, 7.082], [10.242, 9.147, 5.953], [1.332, 7.943, 10.231], [8.488, 10.421, 10.032], [5.749, 2.694, 9.677], [5.98, 1.523, 8.586], [9.504, 6.918, 10.636], [4.474, 8.739, 11.847], [8.871, 4.061, 10.527], [7.033, 8.875, 15.44], [1.67, 0.915, 8.81], [10.326, 1.927, 6.323], [8.086, 10.448, 8.439], [2.016, 4.187, 10.398], [3.13, 7.927, 12.308], [7.258, 2.423, 15.472], [5.264, 0.372, 16.239], [1.53, 4.609, 24.242], [4.856, 9.654, 17.889], [8.535, 6.054, 22.712], [8.581, 1.065, 20.595], [5.035, 3.615, 20.377], [10.366, 7.864, 20.087], [7.768, 10.298, 13.507], [6.801, 0.91, 18.696], [6.778, 2.219, 22.236], [10.21, 2.416, 20.076], [1.524, 2.166, 24.179], [3.296, 6.281, 18.691], [3.279, 3.462, 23.818], [1.553, 3.572, 20.537], [6.78, 3.469, 23.822], [8.227, 3.458, 19.491], [5.033, 9.86, 24.238], [3.298, 2.236, 20.132], [10.277, 7.461, 22.221], [3.283, 7.71, 20.176], [8.517, 6.275, 20.422], [3.628, 0.868, 18.497], [8.473, 10.182, 18.813], [7.811, 2.332, 17.377], [6.783, 10.188, 22.425], [8.536, 9.866, 24.236], [6.573, 2.282, 20.162], [3.283, 4.933, 22.426], [8.455, 8.814, 20.343], [6.789, 7.57, 20.033], [10.28, 10.188, 22.415], [5.092, 6.318, 20.557], [3.278, 2.212, 22.23], [1.625, 6.358, 20.664], [5.033, 0.803, 22.716], [10.283, 8.715, 23.804], [1.531, 0.8, 22.704], [10.272, 2.215, 22.225], [8.647, 6.738, 17.004], [10.448, 3.464, 14.868], [8.921, 3.996, 16.822], [8.531, 2.173, 24.188], [5.033, 6.051, 22.715], [1.416, 1.107, 20.286], [3.285, 8.714, 23.808], [6.793, 7.467, 22.23], [3.287, 7.46, 22.226], [3.285, 10.184, 22.418], [5.027, 4.612, 24.246], [3.251, 3.63, 18.604], [4.975, 1.088, 20.686], [1.533, 7.418, 24.174], [9.738, 1.402, 18.332], [1.658, 4.99, 19.141], [8.821, 5.358, 18.509], [8.543, 7.423, 24.187], [6.782, 4.939, 22.433], [7.006, 8.74, 18.206], [8.531, 0.807, 22.71], [1.532, 6.046, 22.708], [5.013, 4.92, 18.818], [5.026, 2.169, 24.192], [10.195, 9.177, 18.489], [5.038, 7.419, 24.185], [8.532, 4.617, 24.243], [10.282, 4.933, 22.422], [6.729, 6.07, 18.506], [6.788, 8.716, 23.814], [10.279, 3.463, 23.814], [1.534, 9.86, 24.229], [3.969, 3.286, 14.867], [3.737, 6.202, 14.494], [5.066, 7.775, 16.914], [8.401, 4.348, 14.493], [5.861, 1.418, 13.695], [1.477, -0.034, 18.314], [3.986, 2.397, 16.794], [6.076, 4.097, 13.339], [1.59, 4.996, 16.815], [6.686, 5.826, 15.325], [6.015, 3.197, 18.022], [10.565, 6.378, 18.757], [6.875, 0.431, 15.095], [6.951, 7.387, 16.492], [1.676, 8.866, 20.094], [8.359, 7.935, 12.723], [10.539, 3.868, 18.594], [3.112, 6.85, 16.504], [4.915, 4.862, 14.81], [0.514, 3.475, 16.573], [4.577, 5.014, 16.738], [1.66, 1.995, 16.826], [8.133, 0.429, 16.604], [4.96, 8.785, 19.779]]}, "run_times": ["melt and quench of 2 cells with the learned potential PET-MAD, 64 runs (168 atoms): 2,266 to 6,217 s each on 4 vCPUs (AMD EPYC, Intel Xeon).", "r²SCAN relaxation, 128 runs (168 atoms): 132 to 744 s each on 16 vCPUs (AMD EPYC, Intel Xeon).", "HSE06 single point, 4 runs (168 atoms): 416 to 631 s each on 16 vCPUs (AMD EPYC)."]}